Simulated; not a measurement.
{"formula": "La4RuSn2", "space_group": "C2/m", "property": "Mössbauer parameters", "of": {"nucleus": "119Sn"}, "method": {"name": "r²SCAN", "program": "dft", "known_error": "In our tests its isomer shifts missed 27 measured ones by 0.12 mm/s on average, and its splittings were typically a quarter off, and too large for tin(II)."}, "notes": ["The parameters are for atoms at rest. Velocities are for the γ ray of 23.87 keV. The splitting has the sign of eQVzz, for the excited level's tabulated quadrupole moment Q of −132 mb (Stone, IAEA, INDC(NDS)-0833, 2021).", "The isomer shift is against CaSnO₃ or SnO₂, from the density at the nucleus by a straight line that is fitted to the measured shifts of 27 sites. How well it ranks similar crystals hasn't been tested.", "Spin–orbit coupling is left out, which can move the gradients at and beside Sn. In our tests it moved some heavy elements' by next to nothing, and Bi's in Bi₂Se₃ by over half."], "values": {"sites": {"Sn": {"isomer_shift_mm_per_s": 1.97, "quadrupole_splitting_mm_per_s": -1.71, "Vzz_1e21_V_per_m2": 20.6, "asymmetry": 0.06, "Vzz_axis": "towards a neighbouring Sn"}}}, "structure": {"cell": {"a": 11.825, "b": 4.811, "c": 8.856, "beta": 120.77}, "sites": [["La", "4i", 0.0678, 0, 0.3434], ["La", "4i", 0.3283, 0, 0.9436], ["Ru", "2a", 0, 0, 0], ["Sn", "4i", 0.3561, 0, 0.3456]], "relaxed_in": "r²SCAN", "starting_structure": "a calculated one from the Alexandria database"}, "ground_state": {"method": "r²SCAN", "program": "dft", "energy_above_hull_meV_per_atom": 51, "magnetic_order": "none"}, "notes_on_the_results": {"notes": ["By Löwdin's projections, Sn's valence shell holds 1.40 s and 3.04 p electrons, of which the p orbital along the axis of Vzz holds 0.83 electrons, and the two across it 1.10 each on average. These counts move charge from anions to cations, so they compare only between sites with like neighbours, and to about 0.03 electron. In our tests such counts followed large changes of a gradient, but not always those of about 10%. In a few test crystals an s electron was worth about +3.6 mm/s of shift, and a p electron −0.4."]}, "run_times": {"this_property": ["r²SCAN single point with electric field gradients, 2 runs (7 atoms): 21 s (945 k-points) and 37 s (1,920 k-points) on 16 vCPUs (AMD EPYC).", "r²SCAN single point (7 atoms, 400 k-points): 49 s on 4 vCPUs (AMD EPYC).", "Together these used 19 vCPU-minutes."]}}